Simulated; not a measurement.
{"formula": "Ta4C3N", "space_group": "Pm-3m", "property": "core-level binding energy in X-ray photoemission", "of": {"line": "C 1s"}, "method": {"name": "HSE06 without the valence electrons' spin–orbit coupling, with a core electron lifted to the Fermi level on one atom in a supercell of 32 atoms, and the valence electrons relaxed (ΔSCF)", "program": "dft", "known_error": "In our tests without moments, this calculation in HSE06 missed 25 measured lines of B to Ti by 0.45 eV on average, mostly on the low side."}, "notes": ["The energies are the calculation's own, with no measured line to set their scale. In the supercell, the DFT code's search for a lower state of the electrons was off. Satellites, vibrations and surfaces are left out."], "structure": {"cell": {"a": 4.445}, "sites": [["Ta", "1a", 0, 0, 0], ["Ta", "3c", 0, 0.5, 0.5], ["C", "3d", 0.5, 0, 0], ["N", "1b", 0.5, 0.5, 0.5]], "relaxed_in": "r²SCAN", "starting_structure": "an ordered model of a disordered alloy, made by putting other elements into a structure from the Materials Project or the Crystallography Open Database and relaxing it with the learned potential PET-OMat"}, "values": {"binding_energy_from_the_fermi_level_eV": 282.84, "counted_from": "the Fermi level"}, "ground_state": {"method": "r²SCAN", "program": "dft", "energy_above_hull_meV_per_atom": 81, "magnetic_order": "none"}, "notes_on_the_results": {"notes": ["The same calculation in plain r²SCAN gives 283.06 eV. Part of that difference is the core's own, and alike in all of the element's crystals.", "The energies include +0.07 eV, by which a finer search of the k-points moves their zero in the ground state's own functional."]}, "run_times": {"this_property": ["HSE06 single point (8 atoms, 256 k-points): 22 s on 16 vCPUs (AMD EPYC).", "HSE06 ΔSCF core-level binding energy from a ground state and a spin-polarised core-hole run (32 atoms, 4×4×4 k-mesh): 8.6 min on 16 vCPUs (AMD EPYC).", "r²SCAN single point (8 atoms, 256 k-points): 5 s on 4 vCPUs (AMD EPYC).", "r²SCAN ΔSCF core-level binding energy from a ground state and a spin-polarised core-hole run (32 atoms, 4×4×4 k-mesh): 24 s on 16 vCPUs (AMD EPYC).", "Together these used 2.5 vCPU-hours."]}}